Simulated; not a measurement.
{"formula": "ScMg2Ag", "space_group": "F-43m", "property": "surface energy and work function", "of": {"face": "(1 1 1)", "terminations": ["half a plane of Mg, with Sc at 0.99 Å beneath it as cut", "half a plane of Mg, with Mg at 0.99 Å and Ag at 1.98 Å beneath it as cut"]}, "method": {"name": "r²SCAN on a slab", "program": "dft", "known_error": "In our r²SCAN tests, work functions were 0.2 eV too low on average and up to 0.7 (37 faces of 16 crystals), and five elements' mean surface energies within 21% of measurement; compounds' are untested."}, "notes": ["The surface stress is rough: in our test on one face of a metal, it went from 0.8 to 1.9 N/m with the mesh and the thickness.", "The cut leaves half of one plane on each side, and a face that ends in a whole plane can have very different values.", "The cut breaks 24.6 Sc–Mg (2.96 to 3.42 Å), 19.7 Mg–Ag (2.96 to 3.42 Å), 9.9 Mg–Mg (2.96 Å) and 4.9 Sc–Ag (2.96 Å) bonds per nm², for the two new faces together.", "The slab's two sides differ, so its energy and stress are their means, and any pair of numbers is in the order of the terminations.", "The slab is bare and stoichiometric. A learned potential (PET-OMat) chose its cut and starting positions, from which r²SCAN relaxed it, with its middle held. A reconstruction may have been missed, and no other thickness was tried."], "values": {"mean_surface_energy_J_per_m2": 1.21, "work_function_eV": [3.32, 3.14], "mean_tensile_surface_stress_averaged_over_directions_N_per_m": 1.2, "outer_atoms_move_out_from_slab_middle_A": [{"Mg": -0.16}, {"Mg": -0.05}]}, "structure": {"cell": {"a": 6.847}, "sites": [["Sc", "4a", 0, 0, 0], ["Mg", "4b", 0.5, 0.5, 0.5], ["Mg", "4c", 0.25, 0.25, 0.25], ["Ag", "4d", 0.75, 0.75, 0.75]], "relaxed_in": "r²SCAN", "starting_structure": "a calculated one from the Open Quantum Materials Database", "slab": {"atoms": 32, "thickness_A": 15.8, "surface_cell": {"a": 4.84, "b": 8.39, "gamma": 90.0}}}, "ground_state": {"method": "r²SCAN", "program": "dft", "energy_above_hull_meV_per_atom": 8, "magnetic_order": "none"}, "notes_on_the_results": {"notes": ["Another cut of this face gives 1.25 J/m², as the mean of its two sides."]}, "run_times": {"this_property": ["The learned potential PET-OMat, first guess at the structure, which DFT may not use (4 atoms): 8 s on 4 vCPUs (AMD EPYC).", "The learned potential PET-OMat, screening and relaxations of candidate slabs, 3 runs (at most 112 atoms): from 54 s (1 face) to 2.0 min (8 faces) on 16 vCPUs, summing to 4.1 min.", "r²SCAN relaxation in a fixed cell (24 atoms, 48 k-points, cell with vacuum, 4 steps): 3.2 min on 4 vCPUs (Intel Xeon Platinum 8488C).", "r²SCAN single point, 3 runs: from 40 s (4 atoms, 2,592 k-points) to 1.8 min (24 atoms, 96 k-points, cell with vacuum) on 4 vCPUs, summing to 3.6 min.", "r²SCAN relaxation in a fixed cell, 5 runs (cell with vacuum): from 21 s (16 atoms, 64 k-points, 4 steps) to 87 s (40 atoms, 32 k-points, 4 steps) on 16 vCPUs, summing to 4.8 min.", "r²SCAN single point, 7 runs: from 20 s (20 atoms, 144 k-points, cell with vacuum) to 3.0 min (40 atoms, 64 k-points, cell with vacuum) on 16 vCPUs, summing to 9.3 min.", "r²SCAN single point, 2 runs (4 atoms): 69 s (2,448 k-points) and 76 s (2,736 k-points) on 4 vCPUs (Intel Xeon).", "Together these used 5.5 vCPU-hours.", "These runs were for 6 cuts of its faces together."]}}